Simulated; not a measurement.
{"material": "amorphous SiO₂/largely crystalline HfO₂ with an oxide layer of 75% Pb and 25% Sm", "family": "dipole layers between amorphous silica and largely crystalline hafnia", "design": {"dopant": "Pb", "codopant": "Sm", "share": 25}, "added_cations_1e14_per_cm2": {"Pb": 5.44, "Sm": 1.81}, "method": "Learned potentials made this structure. NEP89 quenched the two films, and PET-MAD relaxed them, and then, with every mass set to 25 u, melted the middle of the stack at 5000 K, held it at 3200 K for 4.5 ps, cooled it to 1400 K in 9 ps and then to 100 K, and relaxed it. r²SCAN in our DFT code at 500 eV (PAW, Γ point, dipole correction) then relaxed it for up to 12 steps, towards 0.12 eV/Å. Atoms tagged 0 stayed where the potentials put them, and those tagged 2 moved as one body. The undoped stacks' and crystalline oxides' values were calculated beforehand in our DFT code, with the same PAW files. A threshold shift is the vacuum step of a blank, which is the same stack with a layer of HfO₂, less this stack's. The learned potential is poor for open 4f shells, so it melted Y in place of Sm, and only the DFT relaxation tells the two apart. There Sm is trivalent, with its 4f electrons held in the core, so their levels are left out of the gap.", "check_against_measurements": "This method missed its check: for six elements, differences between mean shifts were 0.32 V off, where 0.25 was allowed and predicting no change gives 0.44. That supports a large change's direction, and not its size. The other quantities are unchecked. No measured shift was compared for Pb. No measured shift was compared for Sm.", "limits": "There is no silicon channel, gate metal or fixed charge, and the layer was put at the interface by hand. The potentials have no explicit long-range electrostatics. PET-MAD's energies favour large dipoles more than r²SCAN's do, so it probably exaggerates differences between layers. The slab's free faces can set its gap. The melt's height is fixed by an assumed volume for each oxide, which the added thickness mostly repeats.", "note": "This is one small glass. Its step scatters from glass to glass by 0.6 to 1.2 V, depending on the layer, so only the mean of many is a prediction. A state's shares are as our DFT code divides it among the atoms, and another division would give other shares.", "caution": "Some of these results are doubtful; see the notes after them.", "zero_of_the_shifts": "The blank only adds HfO₂ to HfO₂, which should shift nothing, yet its vacuum step lies 0.26 ± 0.05 V from that of the stack with no layer, for an unknown cause. So the zero of these shifts is unsure by about that much, and those from the blank were mostly more negative than the measured ones.", "threshold_shift_of_all_cells_V": {"mean": -0.701, "standard_error": 0.072, "cells": 126, "mean_from_the_stack_with_no_layer": -0.436}, "r2SCAN": {"vacuum_step_hafnia_less_silica_eV": 0.797, "slab_gap_eV": 3.461, "highest_filled_state_shares": {"Si": 0.0, "O": 0.95, "Hf": 0.04, "Pb": 0.01, "Sm": 0.0}, "lowest_empty_state_shares": {"Si": 0.03, "O": 0.46, "Hf": 0.04, "Pb": 0.45, "Sm": 0.02}, "threshold_shift_V": -2.889, "largest_force_left_eV_per_angstrom": 0.069, "dopants": {"Pb": {"effective_coordination_number": 4.01, "oxygen_bond_angstrom": 2.388, "share_of_its_oxygens_on_Si": 0.21, "share_of_its_oxygens_on_Hf": 0.79}, "Sm": {"effective_coordination_number": 5.47, "oxygen_bond_angstrom": 2.3, "share_of_its_oxygens_on_Si": 0.27, "share_of_its_oxygens_on_Hf": 0.73}}, "Si_O_Si_bridges": 45, "oxygens_on_one_Si": 6, "O_O_bonds": 0}, "structure_from_the_learned_potentials": {"cell_angstrom": [10.5, 10.5, 30.0], "elements": "Si O Si Si Si O O O O Si O O Si O O O O O Si O O Si O O Si Si O Si O Si O O O O Si O O Si O Si O O O Si Si O Si Si Si O Si O O O Si O O O O O O O O Si O O O O O Si O O O Hf Hf Hf Hf Hf Hf O Hf O Hf O O O O O Hf Hf O O O O Hf O O O Hf O O O O O Hf O O O O Hf Hf Hf Hf O O O O O O O O Hf O Hf O O O Hf O O O O Hf O O O O Hf O Hf O O Hf O O O O Pb O Pb Pb Pb Sm Pb Sm Pb O O O O O", "tags": "11110110001110111110001100100110001001000111100100111100011001000011011112122121111121212221122221111212121121221211221111211221112211222222122211111111111111111", "positions_angstrom": [[9.51, 8.521, 12.016], [9.514, 10.131, 11.985], [6.697, 8.111, 11.999], [2.594, 7.799, 9.618], [8.864, 7.868, 6.577], [8.086, 1.744, 12.571], [2.031, 7.192, 11.038], [5.533, 2.681, 6.914], [7.373, 4.471, 6.274], [2.384, 2.802, 9.13], [4.445, 8.134, 15.699], [9.209, 3.955, 10.575], [5.057, 5.458, 11.936], [10.433, 10.126, 8.805], [1.937, 8.72, 14.953], [8.829, 1.235, 10.051], [9.528, 7.952, 10.469], [3.169, 1.598, 9.893], [8.169, 7.524, 9.646], [9.747, 3.645, 5.625], [7.304, 3.575, 8.718], [9.928, 2.061, 6.006], [5.594, 6.961, 12.24], [10.34, 7.128, 15.475], [4.35, 5.27, 9.034], [6.373, 3.944, 7.425], [3.212, 9.323, 9.659], [0.784, 9.171, 7.793], [3.167, 4.187, 8.915], [2.008, 5.988, 12.165], [0.879, 4.839, 11.846], [6.188, 0.344, 5.896], [8.029, 0.079, 7.741], [1.421, 7.861, 8.479], [0.193, 3.574, 11.118], [2.064, 2.247, 7.666], [4.922, 0.519, 8.248], [5.036, 10.449, 12.684], [10.311, 8.581, 6.656], [8.949, 4.845, 6.407], [3.718, 6.763, 9.114], [1.786, 6.41, 13.705], [8.168, 7.79, 12.622], [8.504, 4.564, 9.26], [4.047, 0.232, 9.64], [1.906, 10.106, 7.11], [2.13, 1.106, 6.533], [9.259, 1.176, 11.64], [5.07, 1.144, 6.748], [5.334, 5.141, 7.766], [3.51, 9.267, 14.999], [6.326, 9.469, 12.749], [4.884, 0.169, 11.041], [7.886, 5.944, 9.814], [7.746, 10.481, 6.135], [3.649, 1.097, 5.95], [9.071, 6.394, 5.902], [5.247, 5.047, 10.363], [5.847, 4.392, 12.818], [9.815, 1.931, 7.634], [0.899, 1.515, 5.535], [3.831, 9.666, 13.418], [9.45, 4.824, 7.964], [9.256, 0.728, 8.573], [8.181, 7.773, 8.062], [7.981, 8.925, 5.695], [3.465, 5.3, 12.178], [5.462, 1.36, 13.335], [8.751, 1.072, 5.418], [0.896, 7.611, 14.374], [6.935, 8.298, 10.386], [1.018, 3.173, 9.822], [7.339, 6.967, 15.902], [7.065, 9.182, 24.153], [5.553, 6.901, 16.916], [8.815, 6.598, 23.054], [5.312, 1.346, 23.051], [3.574, 5.942, 20.204], [5.313, 6.596, 23.055], [9.517, 9.05, 20.417], [7.01, 5.294, 20.319], [5.885, 3.73, 20.602], [9.173, 6.892, 17.156], [5.265, 5.164, 16.212], [1.812, 10.477, 24.522], [0.255, 7.776, 18.217], [0.068, 5.19, 22.575], [1.789, 6.668, 20.807], [0.064, 9.185, 24.154], [1.813, 6.596, 23.058], [0.06, 10.439, 22.57], [3.157, 1.168, 18.702], [8.722, 1.232, 20.962], [3.561, 10.434, 22.567], [0.064, 3.933, 24.156], [7.064, 2.459, 22.764], [1.811, 2.783, 24.579], [5.421, 6.493, 20.898], [8.383, 10.454, 17.411], [9.329, 0.221, 15.595], [3.044, 4.2, 19.65], [8.815, 8.034, 24.581], [3.548, 0.094, 15.897], [5.313, 10.475, 24.524], [6.956, 2.047, 20.329], [0.064, 7.715, 22.763], [7.849, 3.6, 19.14], [8.138, 8.519, 17.886], [8.811, 10.476, 24.528], [3.472, 0.008, 20.398], [8.815, 1.347, 23.053], [3.564, 9.182, 24.152], [0.022, 0.321, 20.304], [1.813, 8.036, 24.582], [5.258, 1.089, 20.933], [7.034, 0.652, 18.851], [7.065, 10.432, 22.568], [3.563, 7.709, 22.766], [1.84, 1.344, 20.908], [8.446, 2.347, 17.005], [5.333, 2.659, 17.247], [6.851, 3.904, 17.191], [0.063, 2.467, 22.761], [1.975, 2.691, 19.177], [8.762, 4.892, 16.587], [7.064, 7.709, 22.764], [8.81, 5.225, 24.525], [10.427, 7.242, 20.1], [1.084, 3.1, 17.362], [9.817, 5.603, 18.758], [5.314, 2.783, 24.578], [3.56, 5.182, 22.572], [9.725, 3.63, 18.094], [6.674, 5.806, 18.361], [7.061, 5.183, 22.57], [3.562, 2.46, 22.764], [5.311, 5.224, 24.528], [3.562, 3.931, 24.155], [8.815, 2.784, 24.581], [1.811, 1.348, 23.05], [0.036, 2.66, 19.678], [5.314, 8.034, 24.578], [7.064, 3.931, 24.153], [1.813, 5.226, 24.534], [8.645, 6.517, 20.91], [3.922, 6.784, 18.426], [6.86, 3.442, 15.123], [2.401, 8.582, 17.972], [1.736, 9.423, 20.08], [4.56, 3.381, 15.031], [6.263, 2.562, 11.481], [7.182, 9.027, 20.421], [7.643, 1.411, 14.806], [8.021, 5.405, 14.419], [5.027, 0.519, 17.53], [0.875, 0.943, 16.265], [10.27, 0.332, 18.277], [0.029, 2.184, 11.951], [0.185, 8.154, 13.011], [4.554, 9.464, 19.121], [6.715, 0.106, 16.196]]}, "structure_after_r2SCAN": {"cell_angstrom": [10.5, 10.5, 30.0], "elements": "Si O Si Si Si O O O O Si O O Si O O O O O Si O O Si O O Si Si O Si O Si O O O O Si O O Si O Si O O O Si Si O Si Si Si O Si O O O Si O O O O O O O O Si O O O O O Si O O O Hf Hf Hf Hf Hf Hf O Hf O Hf O O O O O Hf Hf O O O O Hf O O O Hf O O O O O Hf O O O O Hf Hf Hf Hf O O O O O O O O Hf O Hf O O O Hf O O O O Hf O O O O Hf O Hf O O Hf O O O O Pb O Pb Pb Pb Sm Pb Sm Pb O O O O O", "tags": "11110110001110111110001100100110001001000111100100111100011001000011011112122121111121212221122221111212121121221211221111211221112211222222122211111111111111111", "positions_angstrom": [[9.446, 8.552, 11.996], [9.437, 10.166, 11.997], [6.644, 8.102, 12.001], [2.586, 7.79, 9.617], [8.864, 7.868, 6.577], [7.962, 1.793, 12.459], [2.003, 7.194, 11.022], [5.533, 2.681, 6.914], [7.373, 4.471, 6.274], [2.384, 2.802, 9.13], [4.28, 8.195, 15.689], [9.216, 3.964, 10.55], [5.023, 5.442, 11.929], [10.433, 10.126, 8.805], [1.79, 8.736, 14.894], [8.816, 1.25, 10.022], [9.464, 8.009, 10.44], [3.171, 1.591, 9.879], [8.116, 7.531, 9.647], [9.747, 3.645, 5.625], [7.304, 3.575, 8.718], [9.928, 2.061, 6.006], [5.562, 6.936, 12.262], [10.181, 7.102, 15.364], [4.35, 5.27, 9.034], [6.373, 3.944, 7.425], [3.175, 9.322, 9.62], [0.784, 9.171, 7.793], [3.167, 4.187, 8.915], [1.975, 5.995, 12.157], [0.862, 4.836, 11.83], [6.188, 0.344, 5.896], [8.029, 0.079, 7.741], [1.421, 7.861, 8.479], [0.176, 3.567, 11.124], [2.064, 2.247, 7.666], [4.922, 0.519, 8.248], [4.94, 10.391, 12.65], [10.311, 8.581, 6.656], [8.949, 4.845, 6.407], [3.718, 6.763, 9.114], [1.732, 6.418, 13.687], [8.121, 7.802, 12.6], [8.496, 4.57, 9.259], [4.028, 0.213, 9.622], [1.906, 10.106, 7.11], [2.13, 1.106, 6.533], [9.181, 1.204, 11.622], [5.07, 1.144, 6.748], [5.334, 5.141, 7.766], [3.36, 9.281, 14.91], [6.264, 9.458, 12.749], [4.864, 0.091, 10.998], [7.872, 5.945, 9.803], [7.746, 10.481, 6.135], [3.649, 1.097, 5.95], [9.071, 6.394, 5.902], [5.247, 5.065, 10.351], [5.787, 4.333, 12.761], [9.815, 1.931, 7.634], [0.899, 1.515, 5.535], [3.73, 9.551, 13.304], [9.45, 4.824, 7.964], [9.256, 0.728, 8.573], [8.181, 7.773, 8.062], [7.981, 8.925, 5.695], [3.428, 5.304, 12.136], [5.298, 1.332, 13.258], [8.751, 1.072, 5.418], [0.783, 7.599, 14.324], [6.856, 8.268, 10.375], [1.025, 3.136, 9.848], [7.111, 6.873, 15.821], [6.848, 9.173, 24.049], [5.314, 6.834, 16.868], [8.598, 6.589, 22.95], [5.096, 1.338, 22.948], [3.356, 5.895, 20.129], [5.096, 6.587, 22.952], [9.305, 9.018, 20.307], [6.799, 5.262, 20.253], [5.68, 3.694, 20.526], [9.0, 6.849, 17.065], [4.969, 5.128, 16.147], [1.595, 10.468, 24.419], [0.079, 7.713, 18.127], [-0.149, 5.181, 22.471], [1.574, 6.616, 20.707], [-0.153, 9.176, 24.05], [1.596, 6.588, 22.955], [-0.156, 10.43, 22.466], [2.912, 1.091, 18.593], [8.53, 1.226, 20.862], [3.345, 10.425, 22.464], [-0.153, 3.924, 24.052], [6.848, 2.451, 22.66], [1.594, 2.774, 24.476], [5.21, 6.465, 20.789], [8.244, 10.389, 17.348], [9.241, 0.18, 15.562], [2.88, 4.155, 19.522], [8.598, 8.025, 24.477], [3.407, 0.187, 15.664], [5.096, 10.466, 24.421], [6.748, 2.01, 20.242], [-0.152, 7.706, 22.66], [7.652, 3.569, 19.059], [7.961, 8.448, 17.786], [8.595, 10.467, 24.425], [3.256, -0.029, 20.328], [8.598, 1.338, 22.95], [3.347, 9.174, 24.048], [-0.187, 0.278, 20.254], [1.597, 8.028, 24.478], [5.04, 1.063, 20.809], [6.888, 0.585, 18.77], [6.849, 10.424, 22.464], [3.346, 7.7, 22.663], [1.636, 1.323, 20.812], [8.263, 2.314, 16.928], [5.158, 2.608, 17.173], [6.657, 3.887, 17.141], [-0.154, 2.458, 22.657], [1.782, 2.651, 19.106], [8.575, 4.854, 16.506], [6.848, 7.7, 22.661], [8.594, 5.216, 24.422], [10.212, 7.202, 20.028], [0.896, 3.066, 17.291], [9.593, 5.577, 18.678], [5.097, 2.774, 24.474], [3.343, 5.173, 22.468], [9.54, 3.594, 18.03], [6.428, 5.757, 18.281], [6.844, 5.174, 22.466], [3.346, 2.451, 22.661], [5.095, 5.215, 24.424], [3.346, 3.922, 24.052], [8.598, 2.775, 24.478], [1.594, 1.34, 22.946], [-0.151, 2.685, 19.613], [5.097, 8.025, 24.475], [6.847, 3.922, 24.05], [1.597, 5.217, 24.431], [8.423, 6.509, 20.812], [3.669, 6.74, 18.333], [6.649, 3.473, 15.088], [2.175, 8.539, 17.928], [1.523, 9.368, 20.016], [4.326, 3.287, 15.072], [6.1, 2.524, 11.433], [6.95, 8.976, 20.331], [7.524, 1.41, 14.758], [7.837, 5.348, 14.356], [4.848, 0.391, 17.457], [0.776, 0.878, 16.258], [10.102, 0.309, 18.224], [-0.043, 2.192, 11.968], [0.151, 8.14, 12.921], [4.357, 9.365, 19.126], [6.602, -0.001, 16.097]]}, "notes_on_the_results": {"known_limit": "Where our DFT code holds a lanthanide's 4f shell in the core, it uses pslibrary's PAW files with an added f projector. That projector was set by agreement with VASP, so a repeat in VASP isn't wholly independent. "}, "run_times": ["melt and quench of 2 cells with the learned potential PET-MAD, 64 runs (161 atoms): 2,015 to 6,331 s each on 4 vCPUs (AMD EPYC, Intel Xeon).", "r²SCAN relaxation in our DFT code, 127 runs (161 atoms): 126 to 974 s each on 16 vCPUs (AMD EPYC, Intel Xeon).", "HSE06 single point in our DFT code, 4 runs (161 atoms): 677 to 1,255 s each on 16 vCPUs (AMD EPYC, Intel Xeon)."]}